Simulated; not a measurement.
{"formula": "Bi2Mo3O12", "space_group": "P2_1/c", "property": "relaxed structure and ground state", "method": {"name": "rev-vdW-DF2", "program": "VASP 6.6.1", "in_general": "The crystal is relaxed with density functional theory in VASP, a plane-wave PAW code, using rev-vdW-DF2, a nonlocal van der Waals functional, with spin. DFT starts from a learned potential's guess (PET-MAD or PET-OMat) where that lies near the starting structure, and from the starting structure too where the guess goes far. A few collinear magnetic orders are tried wherever a moment survives, and the relaxation keeps the starting symmetry unless such an order lowers it. All this is at 0 K, for perfectly ordered crystals, without zero-point energy, spin–orbit coupling or a Hubbard U. VASP gives the energies, forces and stresses, and our own optimiser moves the atoms and the cell, with the stress corrected for the finite cutoff.", "caveats": ["Spin–orbit coupling, which is left out, may narrow this gap. In our tests on 266 insulators with bismuth, pooled over methods from PBE and r²SCAN to hybrids and G₀W₀, it took 0.45 eV off the gap in the median, and up to 1.7."]}, "caution": "Some of these results are doubtful; see the notes after them.", "values": {"volume_Å3_per_atom": 14.08, "density_g_per_cm3": 6.23, "formation_energy_eV_per_atom": -1.899, "band_gap_eV": 2.45, "least_direct_gap_eV": 2.49, "magnetic_order": "none"}, "structure": {"cell": {"a": 7.739, "b": 11.457, "c": 11.887, "beta": 114.7}, "sites": [["Bi", "4e", 0.0936, 0.1295, 0.4235], ["Bi", "4e", 0.2618, 0.6324, 0.7605], ["Mo", "4e", 0.046, 0.6144, 0.4191], ["Mo", "4e", 0.2601, 0.1322, 0.7965], ["Mo", "4e", 0.4239, 0.6504, 0.1078], ["O", "4e", 0.0463, 0.2075, 0.8], ["O", "4e", 0.0595, 0.0514, 0.239], ["O", "4e", 0.1278, 0.2109, 0.0779], ["O", "4e", 0.1404, 0.5476, 0.5764], ["O", "4e", 0.1516, 0.0579, 0.6531], ["O", "4e", 0.2205, 0.6952, 0.148], ["O", "4e", 0.2332, 0.707, 0.4307], ["O", "4e", 0.2973, 0.5585, 0.9776], ["O", "4e", 0.3107, 0.027, 0.9077], ["O", "4e", 0.3785, 0.2093, 0.43], ["O", "4e", 0.4557, 0.0493, 0.2785], ["O", "4e", 0.4843, 0.1881, 0.7903]], "relaxed_in": "rev-vdW-DF2", "starting_structure": "a calculated one from the Materials Project", "before_relaxation": {"space_group": "P2_1/c", "cell": {"a": 7.695, "b": 11.408, "c": 11.848, "beta": 114.31}, "sites": [["Bi", "4e", 0.093, 0.1293, 0.4224], ["Bi", "4e", 0.2611, 0.6328, 0.7582], ["Mo", "4e", 0.0477, 0.6154, 0.4189], ["Mo", "4e", 0.2594, 0.1318, 0.7952], ["Mo", "4e", 0.4239, 0.6484, 0.1069], ["O", "4e", 0.0471, 0.2075, 0.8012], ["O", "4e", 0.059, 0.0517, 0.2384], ["O", "4e", 0.1244, 0.2119, 0.0769], ["O", "4e", 0.1421, 0.5485, 0.5752], ["O", "4e", 0.1526, 0.0575, 0.6535], ["O", "4e", 0.22, 0.6961, 0.1464], ["O", "4e", 0.2328, 0.7074, 0.4279], ["O", "4e", 0.297, 0.5578, 0.9777], ["O", "4e", 0.3105, 0.0272, 0.9056], ["O", "4e", 0.3785, 0.2068, 0.4307], ["O", "4e", 0.4579, 0.0479, 0.2802], ["O", "4e", 0.4831, 0.1889, 0.7897]]}}, "notes_on_the_results": {"notes": ["Relaxed Bi₂Mo₃O₁₂: space group P2_1/c, 68 atoms in the primitive cell, 14.08 Å³ per atom, 6.23 g/cm³", "Neighbours: Bi1 and Bi2 have 8 O at 2.21 to 2.81 Å. Mo1 and Mo2 have 5 O (4 at 1.71 to 1.88 and 1 at 2.33 to 2.37 Å) [more O from 2.66 Å]. Mo3 has 5 O (4 at 1.73 to 1.90 and 1 at 2.16 Å) [distorted MoO₅ square pyramid; 1 more O at 2.59 Å]. O1 and O6 have 1 Mo at 1.88 to 1.90 Å and 2 Bi at 2.31 to 2.35 Å. O2 has 1 Mo at 1.85 Å and 2 Bi at 2.28 and 2.57 Å. O3, O7 and O11 have 1 Mo at 1.73 to 1.75 Å and 1 Bi at 2.52 to 2.81 Å (Mo–O–Bi 129 to 137°). O4, O10 and O12 have 2 Mo (1 at 1.86 to 1.89 and 1 at 2.16 to 2.37 Å) and 1 Bi at 2.21 to 2.37 Å. O5 and O8 have 1 Mo at 1.77 to 1.79 Å and 2 Bi at 2.59 to 2.76 Å. O9 has 1 Mo at 1.71 Å. The shortest Mo–Mo distance is 3.34 Å, Bi–Mo 3.60 Å and Bi–Bi 3.84 Å.", "DFT ends in this structure from the starting structure. From a learned potential's guess it ends with 60 of the 68 atoms over 0.15 Å from their places here, by up to 0.54 Å for O, in a cell that is strained by up to 6%. That is 111 meV lower for all 68 atoms together, though on another k-mesh.", "Formation energy: −1.899 eV per atom, from rhombohedral Bi (space group R-3m), bcc Mo (space group Im-3m) and O₂ molecules.", "Magnetism: no moments survive from a start with parallel spins.", "Band gap (rev-vdW-DF2): 2.45 eV, indirect, from a point near k = (0.15, 0.06, 0.38) to Γ. At their nearest, the two edges' k-points lie 0.30 Å⁻¹ apart. The least direct gap is 2.49 eV, at a point near k = (0.1, 0, 0.34). Spin–orbit coupling, which is left out, may narrow this gap. In our tests on 266 insulators with bismuth, pooled over methods from PBE and r²SCAN to hybrids and G₀W₀, it took 0.45 eV off the gap in the median, and up to 1.7. Here k is in the reciprocal axes of the conventional cell."]}, "run_times": {"this_calculation": ["The learned potential PET-MAD, first guess at the structure, which DFT may not use (68 atoms): 33 s on 4 vCPUs (AMD EPYC).", "VASP, rev-vdW-DF2 single point, 4 runs (68 atoms): from 12 min (6 k-points, spin-polarised, light settings) to 24 min (24 k-points) on 32 vCPUs, summing to 72 min.", "The learned potential PET-OMat, finite-difference Hessian to precondition DFT's relaxation, 3 runs (68 atoms): 24 to 33 s each on 4 vCPUs (AMD EPYC), summing to 84 s.", "VASP, rev-vdW-DF2 relaxation, 3 runs (68 atoms): from 21 min (4 k-points, 4 steps) to 29 min (6 k-points, 4 steps) on 32 vCPUs (AMD EPYC), summing to 73 min.", "VASP, rev-vdW-DF2 single point with band energies (68 atoms, 12 k-points, bands at 86 k-points): 1.7 h on 32 vCPUs (AMD EPYC).", "Together these used 131 vCPU-hours."]}}